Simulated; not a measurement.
{"formula": "C13H16BF2NO3", "space_group": "P1", "property": "refractive index and optical absorption", "method": {"name": "r²SCAN+rVV10 by independent particles, moved to HSE06's gap, without excitons, local fields, phonons or spin–orbit coupling", "program": "dft", "known_error": "In our tests on three crystals of molecules or rare-gas atoms the refractive index was 6 to 9% too high, partly because their relaxed cells are denser than the measured ones."}, "notes": ["Local fields, which are strong in a molecule or a molecular ion, would lower the index most along its bonds, and can halve the birefringence, though they hardly changed a carbonate's.", "The onsets rest on HSE06's gap, which is too narrow in such crystals, and leave out excitons, which lower a real edge and so take back much of that error, or reverse it. In our two tests, that gap lay 0.3 and 0.4 eV above the measured edge of absorption.", "Coordinates of k are in the reciprocal axes of the conventional cell.", "The remaining notes are on the crystal's structure and ground state.", "In a crystal of molecules, the gap in r²SCAN+rVV10 was typically 35 to 45% narrower than by G₀W₀ in our tests."], "caution": "The crystal's structure or ground state is in some doubt; see the notes after the results.", "values": {"refractive_index_at_long_wavelengths": 1.73, "electronic_permittivity": 2.99, "refractive_index_at_589_nm": 1.82, "refractive_index_at_589_nm_by_polarisation": {"at 19° from a": 1.55, "at 52° from b": 1.86, "at 40° from c": 2.01}, "birefringence_at_long_wavelengths": 0.349, "birefringence_at_589_nm": 0.466, "abbe_number": 8.9, "onset_of_direct_absorption_at_1_per_μm_eV": 3.18, "onset_above_band_gap_eV": 0.0, "onset_of_direct_absorption_at_10_per_μm_eV": 3.38, "direct_absorption_at_589_nm_per_μm": 0, "efficiency_of_an_ideal_solar_cell_0.5_μm_thick_by_direct_absorption_percent": 2.9}, "structure": {"cell": {"a": 7.844, "b": 9.287, "c": 9.241, "alpha": 96.43, "beta": 96.99, "gamma": 96}, "sites": [["C", "1a", 0, 0, 0], ["C", "1a", 0.007, 0.0797, 0.8827], ["C", "1a", 0.0238, 0.6247, 0.2393], ["C", "1a", 0.0519, 0.5366, 0.7674], ["C", "1a", 0.065, 0.0436, 0.1474], ["C", "1a", 0.0862, 0.2279, 0.8796], ["C", "1a", 0.0796, 0.6599, 0.6732], ["C", "1a", 0.0961, 0.396, 0.6835], ["C", "1a", 0.1584, 0.1742, 0.2123], ["C", "1a", 0.1851, 0.3188, 0.9985], ["C", "1a", 0.2134, 0.2943, 0.1438], ["C", "1a", 0.2872, 0.4081, 0.6647], ["C", "1a", 0.3901, 0.8965, 0.4369], ["C", "1a", 0.4861, 0.3532, 0.5022], ["C", "1a", 0.5141, 0.7803, 0.4397], ["C", "1a", 0.5101, 0.0471, 0.8966], ["C", "1a", 0.5271, 0.9469, -0.0044], ["C", "1a", 0.5638, 0.1968, 0.9197], ["C", "1a", 0.593, 0.7706, 0.5971], ["C", "1a", 0.6042, 0.9705, 0.1489], ["C", "1a", 0.6595, 0.8151, 0.3468], ["C", "1a", 0.6426, 0.2835, 0.0466], ["C", "1a", 0.675, 0.1042, 0.2306], ["C", "1a", 0.6918, 0.2406, 0.1842], ["C", "1a", 0.7727, 0.6913, 0.3297], ["C", "1a", 0.867, 0.5167, 0.8015], ["H", "1a", -0.0085, 0.6374, 0.57], ["H", "1a", 0.0216, 0.3821, 0.5736], ["H", "1a", 0.0656, 0.57, 0.3336], ["H", "1a", 0.0366, 0.964, 0.2213], ["H", "1a", 0.0542, 0.7633, 0.73], ["H", "1a", 0.1344, 0.6793, 0.1991], ["H", "1a", 0.1414, 0.565, 0.8693], ["H", "1a", 0.1923, 0.1841, 0.3305], ["H", "1a", 0.2123, 0.6742, 0.6476], ["H", "1a", 0.2487, 0.4203, 0.9738], ["H", "1a", 0.2919, 0.3841, 0.2153], ["H", "1a", 0.2854, 0.8709, 0.5012], ["H", "1a", 0.3312, 0.9053, 0.3255], ["H", "1a", 0.4434, 0.6746, 0.3909], ["H", "1a", 0.458, 1.0035, 0.4844], ["H", "1a", 0.4485, 0.0006, 0.7874], ["H", "1a", 0.4793, 0.2949, 0.3927], ["H", "1a", 0.4942, 0.7358, 0.6636], ["H", "1a", 0.5529, 0.2947, 0.5829], ["H", "1a", 0.5516, 0.463, 0.5066], ["H", "1a", 0.5378, 0.2545, 0.8253], ["H", "1a", 0.6576, 0.877, 0.6488], ["H", "1a", 0.6882, 0.6933, 0.6021], ["H", "1a", 0.665, 0.3994, 0.0392], ["H", "1a", 0.7241, 0.101, 0.3449], ["H", "1a", 0.745, 0.9111, 0.4024], ["H", "1a", 0.7512, 0.3288, 0.2681], ["H", "1a", 0.7762, 0.4827, 0.7011], ["H", "1a", 0.8309, 0.618, 0.8539], ["H", "1a", 0.8482, 0.434, 0.875], ["H", "1a", 0.93, 0.8912, 0.9717], ["H", "1a", 0.9485, 0.5455, 0.1529], ["B", "1a", 0.5175, 0.7181, 0.0728], ["B", "1a", 0.9452, 0.1269, 0.6427], ["O", "1a", 0.3087, 0.359, 0.5275], ["O", "1a", 0.4044, 0.452, 0.7622], ["O", "1a", 0.4707, 0.8084, 0.9537], ["O", "1a", 0.7348, 0.5674, 0.3533], ["O", "1a", 0.9198, 0.7374, 0.2813], ["O", "1a", 0.9332, 0.0204, 0.7511], ["N", "1a", 0.051, 0.2591, 0.7418], ["N", "1a", 0.5948, 0.8407, 0.1987], ["F", "1a", 0.0264, 0.0745, 0.5261], ["F", "1a", 0.373, 0.6343, 0.1042], ["F", "1a", 0.6414, 0.6299, 0.0359], ["F", "1a", 0.7804, 0.1571, 0.5888]], "relaxed_in": "r²SCAN+rVV10", "starting_structure": "a measured one from the Crystallography Open Database"}, "ground_state": {"method": "r²SCAN+rVV10", "program": "dft", "energy_above_hull_meV_per_atom": 187, "magnetic_order": "none"}, "notes_on_the_results": {"notes": ["Every transition is moved up by 0.66 eV, which makes the least direct gap 3.18 eV, as in HSE06. That is also its band gap.", "The transition across r²SCAN+rVV10's least direct gap, at the zone-boundary point k = (0, 0, 0.5), is weak: its Kane energy 2|p|²/m is 0.24 eV, as a mean over polarisations. The first transition at that point whose mean Kane energy is 1 eV or more lies 1.74 eV higher.", "Some polarisation reaches 1 per μm at 3.18 eV, and at 3.38 eV all of them do, a spread of 0.19 eV. The first polarisation lies at 50° from a and the last at 36° from a, 83° apart.", "Up to 10 eV, the mean ε₂, smoothed by 0.1 eV, has 5 peaks, of which the lowest in energy and the most prominent are 4.8 at 3.7 eV, 2.4 at 5.0 eV, 0.56 at 6.7 eV and 1.2 at 7.4 eV.", "Sunlight (AM1.5G) offers 1.1 mA/cm² above the band gap of 3.18 eV, of which a film 500 nm thick on a mirror, with no reflection at its front, absorbs 1.1. With only the radiative loss of a perfect absorber with that gap, a film's efficiency would be 2.9%.", "The remaining notes are on the crystal's structure and ground state.", "The crystal's relaxation moved far from the starting structure.", "Its volume ends 7% smaller than in the measured structure from which it began. The calculation leaves out thermal and zero-point expansion."]}, "run_times": {"this_property": ["HSE06 single point with band energies (72 atoms, 18 k-points, bands at 6 k-points): 2.1 min on 32 vCPUs (Intel Xeon).", "r²SCAN+rVV10 single point with independent-particle optics (72 atoms, 36 k-points, 274 bands, k·p interpolation between the k-points): 2.4 min on 16 vCPUs (Intel Xeon).", "r²SCAN+rVV10 single point with independent-particle optics (72 atoms, 36 k-points, 1 k-point for the optics, 99 empty bands): 2.2 min on 16 vCPUs (Intel Xeon).", "Together these used 2.3 vCPU-hours."]}}